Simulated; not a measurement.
{"formula": "RbMgVCl6", "space_group": "C2", "property": "magnetic ground state among collinear orders", "method": {"name": "r²SCAN+U+rVV10 (U = 1 eV on V)", "program": "dft", "known_error": "On oxides and halides with a U in our tests, it told rightly whether a magnet has a net moment or is an antiferromagnet in 158 of 184, missed measured ordered moments by 0.3 μB on average, and gave an order to 10 of 11 that really have none. Its competing phases and elements may have used any of our builds. Put on one zero, their energies agreed within 0.13 meV per atom in nine of ten, but about one magnetic run in fifty ended in another state."}, "notes": ["The moments are spins alone, and a site's is that within a sphere whose radius is about 0.4 of its atom's shortest bond.", "The crystal's structure is within 0.1 Å of space group P312.", "In our tests on five chlorides and bromides, the gap in r²SCAN with a U was up to 1.5 eV too narrow.", "With a U, an order of the d orbitals can distort a crystal far more than it really does."], "caution": "Some of these results are doubtful; see the notes after them.", "structure": {"cell": {"a": 6.334, "b": 10.97, "c": 7.238, "beta": 90.32}, "sites": [["Rb", "2a", 0, 0, 0], ["Mg", "2b", 0, 0.3332, 0.5], ["V", "2b", 0, 0.6675, 0.5], ["Cl", "4c", 0.1258, 0.5052, 0.6944], ["Cl", "4c", 0.1759, 0.8119, 0.6921], ["Cl", "4c", 0.1914, 0.1805, 0.6909]], "relaxed_in": "r²SCAN+U+rVV10 (U = 1 eV on V)", "starting_structure": "a calculated one from the Alexandria database"}, "values": {"magnetic_order": "ferromagnetic", "kind_of_order_is_decided_in_this_method": false, "net_moment_μB_per_formula_unit": 2.0, "magnetisation_T": 0.093, "site_moments_μB": {"V": 1.75}, "list_of_orders": [{"order": "spins opposed in 2/3 of the V–V pairs at 6.33 Å and all at 7.24 Å", "energy_meV_per_magnetic_atom": -0.2}, {"order": "spins opposed in 2/3 of the V–V pairs at 6.33 Å and none at 7.24 Å", "energy_meV_per_magnetic_atom": -0.1}, {"order": "spins opposed in none of the V–V pairs at 6.33 Å and all at 7.24 Å", "energy_meV_per_magnetic_atom": 0.0}, {"order": "parallel spins", "energy_meV_per_magnetic_atom": 0}]}, "ground_state": {"method": "r²SCAN+U+rVV10", "program": "dft", "energy_above_hull_meV_per_atom": 23}, "notes_on_the_results": {"notes": ["By their coarse meshes of k-points, the list's energies can be several meV off.", "The lowest orders that were compared lie within 1 meV per magnetic atom of each other, so in this method the crystal would order only below about 10 K, if at all, unless other pairs of spins couple more strongly.", "The crystal's relaxation began in space group P312 with 9 atoms in the primitive cell, and didn't keep that symmetry.", "The magnetic order is undecided, since the lowest states are too close to rank with confidence. One of them has opposed spins and no net moment, and the values are for another.", "No state is clearly lower than this one, of those found from seven collinear starts. The list's distances and energies, per V, are from rougher runs with fewer k-points, on the structure relaxed from parallel spins. With the full k-points, and relaxed only where that promised a gain, the best other state lies 0.2 meV per V lower. That is so slight that parallel spins are shown by convention. The gap depends on the order: in r²SCAN+U+rVV10 and on the same k-points, another state, with opposed spins and no net moment, has a gap that is 0.09 eV wider. The list leaves out the state without moments, which lies at +1948.", "The electrons with a U may settle in several states, and this is the lowest that a search found in this cell. The orbitals with a U have less symmetry than the starting structure, and the atoms were free to follow. A run that starts from free atoms' orbitals, with high parallel spins, ends instead in a metal. That lies 43 meV per atom above the lowest state that a search of the orbitals finds, with both on a starting guess that a learned potential had relaxed and DFT hadn't."]}}